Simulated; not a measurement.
{"formula": "YMgTiS4", "space_group": "Imma", "property": "relaxed structure and formation energy", "method": {"name": "r²SCAN", "program": "dft", "known_error": "On compounds other than oxides and halides in our tests, it missed measured formation enthalpies by 0.06 eV per atom and volumes by 1.6% on average. Its competing phases and elements may have used any of our builds. Put on one zero, their energies agreed within 0.13 meV per atom in nine of ten, but about one magnetic run in fifty ended in another state."}, "notes": ["A learned potential took the relaxation's first steps, and DFT finished it. No distortion of lower symmetry was looked for, except any that an order of spins or orbitals brings, so the crystal may be unstable against one.", "The hull is built from a list of measured and predicted phases of these elements, in the same method. Most of those were relaxed by a learned potential and then loosely by DFT, which in a few left the potential's cell as it was.", "In our tests the cohesive energies of 22 transition metals missed by 0.4 eV per atom on average, and a compound carries its elements' errors in proportion.", "A label such as S1 counts that element's sites, in the structure's order.", "Our list of phases has no other structure of this formula, so none was compared.", "The relaxed crystal is itself among the listed phases, one from the Materials Project.", "r²SCAN can choose the wrong magnetic order, or give one to a crystal that really has none."], "caution": "Some of these results are doubtful; see the notes after them.", "values": {"formation_energy_eV_per_atom": -1.856, "energy_above_hull_meV_per_atom": 69, "cohesive_energy_eV_per_atom": 5.05, "band_gap_eV": 0.18, "gap_is_direct": false, "least_direct_gap_eV": 0.59, "density_g_per_cm3": 3.08, "volume_Å3_per_atom": 22.26, "magnetic_order": "antiferromagnetic", "kind_of_order_is_decided_in_this_method": true, "net_moment_μB_per_formula_unit": 0.0, "dimensions_of_bonding": 3, "is_polar": false, "nearest_neighbours_Å": {"Mg–S": 2.44, "Ti–S": 2.5, "Y–S": 2.7}, "neighbours": {"Y": "6 S (4 at 2.70 and 2 at 2.72 Å) [YS₆ octahedron, angles 83 to 97°]", "Mg": "4 S (2 at 2.44 and 2 at 2.49 Å) [MgS₄ tetrahedron, angles 101 to 117°]", "Ti": "6 S (2 at 2.50 and 4 at 2.56 Å) [TiS₆ octahedron, angles 86 to 94°]", "S1": "1 Mg at 2.49 Å, 2 Ti at 2.56 Å and 1 Y at 2.72 Å", "S2": "1 Mg at 2.44 Å, 1 Ti at 2.50 Å and 2 Y at 2.70 Å"}, "shortest_distances_of_other_pairs_Å": {"Ti–Ti": 3.74, "Y–Ti": 3.81, "Y–Y": 3.87}, "lowest_mixture_of_other_formulas": [{"formula": "Ti2S3", "space_group": "Cc", "share_of_atoms": 0.357, "formation_energy_eV_per_atom": -1.641, "structure_is_by_analogy": true}, {"formula": "Y2S3", "space_group": "Ia-3", "share_of_atoms": 0.357, "formation_energy_eV_per_atom": -2.408, "structure_is_by_analogy": true}, {"formula": "MgS", "space_group": "Fm-3m", "share_of_atoms": 0.286, "formation_energy_eV_per_atom": -1.677, "structure_is_from": "the Materials Project"}], "energy_above_that_mixture_meV_per_atom": 69}, "structure": {"cell": {"a": 7.489, "b": 7.736, "c": 10.759}, "sites": [["Y", "4a", 0, 0, 0], ["Mg", "4e", 0, 0.25, 0.6274], ["Ti", "4c", 0.25, 0.25, 0.25], ["S", "8h", 0, 0.0245, 0.2524], ["S", "8i", 0.2495, 0.25, 0.0173]], "relaxed_in": "r²SCAN", "before_relaxation": {"source": "a calculated one from the Materials Project", "space_group": "Imma", "cell": {"a": 7.464, "b": 7.771, "c": 10.78}, "sites": [["Y", "4a", 0, 0, 0], ["Mg", "4e", 0, 0.25, 0.6271], ["Ti", "4c", 0.25, 0.25, 0.25], ["S", "8h", 0, 0.0262, 0.2534], ["S", "8i", 0.2496, 0.25, 0.0181]]}}, "notes_on_the_results": {"notes": ["Through its 6 S, Y shares edges with 2 Y and 4 Ti, and corners with 6 Mg. Through its 4 S, Mg shares corners with 6 Y and 6 Ti. Through its 6 S, Ti shares edges with 4 Y and 2 Ti, and corners with 6 Mg.", "The formation energy is relative to hcp Y (ferromagnetic in r²SCAN, unlike the real metal; the moments lower that metal by about 40 meV per Y atom), hcp Mg, ω-Ti (lower in r²SCAN than its usual form) and orthorhombic S₈.", "The Y₂S₃ in the mixture lies 9 meV per atom below a measured form, which is in space group P2_1/m (COD 4030479).", "The band gap is indirect, from a point near k = (0.48, 0.42, 0.52) to Γ. The least direct gap lies at Γ. Here k is in the reciprocal axes of the conventional cell.", "Calculated moments can open a gap as narrow as this crystal's in one that is really a metal, as r²SCAN's do in TaSe₂, though a real gap may also be wider."]}, "run_times": {"relaxation_and_ground_state": ["The learned potential PET-MAD, first guess at the structure, which DFT may not use (14 atoms): 11 s on 4 vCPUs (AMD EPYC).", "r²SCAN single point, 2 runs (14 atoms): 12 s (5×5×5 k-mesh, light settings) and 17 s (45 k-points, spin-polarised) on 4 vCPUs.", "r²SCAN single point, 10 runs (spin-polarised): from 8 s (14 atoms, 5×5×5 k-mesh, light settings) to 28 s (28 atoms, 64 k-points, light settings) on 16 vCPUs (AMD EPYC), summing to 3.0 min.", "r²SCAN relaxation, 2 runs (14 atoms, spin-polarised, 5 steps): 17 s (5×5×5 k-mesh) and 17 s (72 k-points) on 16 vCPUs (AMD EPYC).", "r²SCAN single point with band energies, 3 runs (14 atoms, 5×5×5 k-mesh, spin-polarised): from 16 s (bands at 21 k-points) to 20 s (bands at 136 k-points) on 16 vCPUs (AMD EPYC), summing to 53 s.", "Together these used 74 vCPU-minutes."]}}